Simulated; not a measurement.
{"formula": "YSnF7", "space_group": "P2_1/c", "property": "Seebeck coefficient against doping and temperature", "of": {"carriers": "electrons"}, "method": {"name": "Boltzmann equation at a constant relaxation time, on HSE06's bands with spin–orbit coupling, as our own script fitted them to its levels and r²SCAN's", "program": "The DFT code and BoltzTraP2 26.3.1", "known_error": "In our only tests with gaps over 1 eV in r²SCAN, on three oxides and TiCoSb, whose gaps reach 2.2 eV, it fell short of all 14 measured coefficients, typically by a third. Our checks add no k-points between the lines that a note describes, so a value can occasionally be off by several times what they show, above all where many bands cross near an edge, as in a supercell."}, "notes": ["Each mass is that of one parabolic band with as many electrons and the same conductivity or Seebeck coefficient.", "The values without an axis are for grains of all orientations side by side. In so low a symmetry the axes are the conductivity's principal ones, which are found anew at each doping and temperature.", "While one sign of carrier conducts, the coefficient depends on how the relaxation time changes with energy, and not on its length. The second set of values has scattering in proportion to the density of states, which in doped crystals missed measurements by more, nearly always falling short, and sometimes had the wrong sign.", "The highest power factor is sought among the dopings of 10¹⁷ to 10²¹ per cm³ that give the coefficient the carriers' own sign, and leave the Fermi level within 0.5 eV of the gap.", "Doping only moves the Fermi level in the static crystal's bands, which is crude at 10²¹ per cm³. Phonon drag and polarons are left out, and whether the crystal can be so doped or so heated isn't calculated.", "The remaining notes are on the crystal's structure and ground state.", "The gap of a halide in r²SCAN is typically 25 to 35% too narrow, by our tests."], "values": {"net_doping_per_cm3": [1e+18, 1e+19, 1e+20, 1e+21], "seebeck_coefficient_microvolt_per_K": {"300 K": [-462, -267, -102, -17], "600 K": [-553, -356, -171, -38], "900 K": [-605, -407, -216, -59]}, "seebeck_coefficient_with_scattering_by_density_of_states_microvolt_per_K": {"300 K": [-414, -222, null, null], "600 K": [-501, -304, -123, 2], "900 K": [-550, -352, -162, -8]}, "seebeck_coefficient_by_axis_microvolt_per_K": {"best conducting": {"300 K": [-462, -268, null, null], "600 K": [-554, -357, -172, null], "900 K": [-606, -409, -218, null]}, "second": {"300 K": [-461, -267, -102, -23], "600 K": [-552, -355, -171, -48], "900 K": [-606, -409, -218, -70]}, "third": {"300 K": [-461, -267, -101, -11], "600 K": [-551, -354, -169, -25], "900 K": [-601, -403, -211, -43]}}, "conductivity_over_relaxation_time_1e18_per_ohm_m_s": {"300 K": [0.035, 0.35, 3.3, 23], "600 K": [0.033, 0.32, 3.1, 22], "900 K": [0.03, 0.3, 2.9, 20]}, "conductivity_over_relaxation_time_by_axis_1e18_per_ohm_m_s": {"best conducting": {"300 K": [0.039, 0.39, 3.7, null], "600 K": [0.037, 0.37, 3.5, null], "900 K": [0.034, 0.34, 3.3, null]}, "second": {"300 K": [0.034, 0.34, 3.2, 22], "600 K": [0.032, 0.32, 3.0, 22], "900 K": [0.029, 0.29, 2.8, 20]}, "third": {"300 K": [0.032, 0.31, 3.0, 20], "600 K": [0.029, 0.29, 2.8, 18], "900 K": [0.027, 0.27, 2.6, 16]}}, "fermi_level_above_the_conduction_band_bottom_eV": {"300 K": [-0.07, -0.01, 0.09, 0.38], "600 K": [-0.2, -0.08, 0.07, 0.37], "900 K": [-0.36, -0.18, 0.02, 0.35]}, "conductivity_mass_in_electron_masses": {"300 K": [0.81, 0.81, 0.85, 1.2], "600 K": [0.86, 0.87, 0.9, 1.3], "900 K": [0.94, 0.95, 0.98, 1.4]}, "seebeck_mass_in_electron_masses": {"300 K": [0.78, 0.78, 0.79, null], "600 K": [0.79, 0.79, 0.8, 0.64], "900 K": [0.79, 0.79, 0.79, 0.67]}, "highest_power_factor_over_relaxation_time_1e10_W_per_m_K2_s": {"300 K": 3.6, "600 K": 9.3, "900 K": 15}, "doping_at_that_power_factor_per_cm3": {"300 K": 6e+19, "600 K": 1e+20, "900 K": 2e+20}, "seebeck_coefficient_at_that_power_factor_microvolt_per_K": {"300 K": -134, "600 K": -144, "900 K": -158}, "gap_of_these_bands_eV": 7.67}, "structure": {"cell": {"a": 8.868, "b": 5.563, "c": 11.966, "beta": 117.62}, "sites": [["Y", "4e", 0.1866, 0.2416, 0.2654], ["Sn", "4e", 0.2719, 0.7433, 0.0431], ["F", "4e", 0.0226, 0.7415, 0.9462], ["F", "4e", 0.0327, 0.5864, 0.7332], ["F", "4e", 0.2558, 0.5448, 0.1741], ["F", "4e", 0.2723, 0.0252, 0.1426], ["F", "4e", 0.2782, 0.055, 0.4553], ["F", "4e", 0.2908, 0.5492, 0.4171], ["F", "4e", 0.479, 0.2268, 0.3605]], "relaxed_in": "r²SCAN", "starting_structure": "a calculated one from the Materials Project"}, "ground_state": {"method": "r²SCAN", "program": "dft", "energy_above_hull_meV_per_atom": 0, "magnetic_order": "none"}, "notes_on_the_results": {"notes": ["The bands are r²SCAN's, corrected by a fit to HSE06's own levels at 34 k-points. Near the edges the fit misses a point that is left out of it by about 1 meV, on average.", "The bands have a gap of 7.67 eV, against a gap of 6.23 eV in r²SCAN with spin–orbit coupling.", "Within 0.3 eV of their bottom, the conduction bands have minima at Γ (one valley).", "The sums count the calculated bands' states within 1.2 eV of the band edges, with BoltzTraP2's limit on the Fermi function's argument (fd._FD_XMAX) set to 60. For the second set, our script finds the mean squared velocity at each energy in bins of 0.005 meV, on up to eight randomly shifted k-meshes.", "BoltzTraP2 interpolated the bands from 383 k-points that symmetry leaves distinct, and misses further points near the edges by about 1 meV. The crystal's lattice planes lie up to 10.6 Å apart, so each k-point near a band edge was put on a line of 16 across the zone, at right angles to those planes. As a check, the sums were repeated with lines of half as many, and with a Fourier series that is smoother from one line to the next, each time with other random shifts. That changes the given tables of Seebeck coefficients and conductivities by 5% or less, with a coefficient's size taken as at least 86 μV/K and at most 500. Any that it changes by over 5%, or doesn't give, is null, as is an axis's coefficient wherever its conductivity is. So is any mass or power factor that rests on one, or itself changes by over 10%, or whose best doping isn't settled."]}, "run_times": {"this_property": ["r²SCAN+SOC single point with band energies, 4 runs (36 atoms, 24 k-points): from 33 s (bands at 4 k-points) to 73 s (bands at 36 k-points) on 16 vCPUs (AMD EPYC), summing to 3.6 min.", "Gaussian-process model of a hybrid's correction to the bands, 3 runs: 2 s each on 4 vCPUs (AMD EPYC), summing to 6 s.", "HSE06+SOC single point with band energies, 5 runs (36 atoms, 9 k-points, bands at 6 k-points, light settings): 1.7 to 2.0 min each on 32 vCPUs (AMD EPYC), summing to 9.2 min.", "r²SCAN+SOC single point with band energies, 6 runs (36 atoms, 24 k-points, bands at 53 k-points): 61 s to 4.5 min each on 16 vCPUs (Intel Xeon), summing to 17 min.", "BoltzTraP2, band interpolation and Boltzmann transport, 3 runs (36 atoms, 38 bands): from 39 s (195 irreducible k-points) to 50 s (383 irreducible k-points) on 4 vCPUs (AMD EPYC), summing to 2.3 min.", "BoltzTraP2, band interpolation and search for valleys (36 atoms, 38 bands, 71 irreducible k-points): 3 s on 4 vCPUs (AMD EPYC).", "Together these used 10 vCPU-hours."]}}